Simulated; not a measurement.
{"material": "amorphous SiO₂/largely crystalline HfO₂ with an oxide layer of 50% La and 50% U", "family": "dipole layers between amorphous silica and largely crystalline hafnia", "design": {"dopant": "U", "codopant": "La", "share": 50}, "added_cations_1e14_per_cm2": {"La": 3.63, "U": 3.63}, "method": "Learned potentials made this structure. NEP89 quenched the two films, and PET-MAD relaxed them, and then, with every mass set to 25 u, melted the middle of the stack at 5000 K, held it at 3200 K for 4.5 ps, cooled it to 1400 K in 9 ps and then to 100 K, and relaxed it. r²SCAN at 500 eV (PAW, Γ point, dipole correction) then relaxed it for up to 12 steps, towards 0.12 eV/Å. Atoms tagged 0 stayed where the potentials put them, and those tagged 2 moved as one body. The undoped stacks' and crystalline oxides' values were calculated beforehand in the DFT code, with the same PAW files. A threshold shift is the vacuum step of a blank, which is the same stack with a layer of HfO₂, less this stack's.", "check_against_measurements": "This method missed its check: for six elements, differences between mean shifts were 0.32 V off, where 0.25 was allowed and predicting no change gives 0.44. That supports a large change's direction, and not its size. The other quantities are unchecked. No measured shift was compared for U.", "limits": "There is no silicon channel, gate metal or fixed charge, and the layer was put at the interface by hand. The potentials have no explicit long-range electrostatics. PET-MAD's energies favour large dipoles more than r²SCAN's do, so it probably exaggerates differences between layers. The slab's free faces can set its gap. The melt's height is fixed by an assumed volume for each oxide, which the added thickness mostly repeats.", "note": "This is one small glass. Its step scatters from glass to glass by 0.6 to 1.2 V, depending on the layer, so only the mean of many is a prediction. A state's shares are as the DFT code divides it among the atoms, and another division would give other shares.", "zero_of_the_shifts": "The blank only adds HfO₂ to HfO₂, which should shift nothing, yet its vacuum step lies 0.26 ± 0.05 V from that of the stack with no layer, for an unknown cause. So the zero of these shifts is unsure by about that much, and those from the blank were mostly more negative than the measured ones.", "threshold_shift_of_all_cells_V": {"mean": -0.339, "standard_error": 0.064, "cells": 125, "mean_from_the_stack_with_no_layer": -0.081}, "r2SCAN": {"vacuum_step_hafnia_less_silica_eV": -1.718, "slab_gap_eV": 1.986, "highest_filled_state_shares": {"O": 0.9, "Si": 0.01, "Hf": 0.01, "U": 0.07, "La": 0.01}, "lowest_empty_state_shares": {"O": 0.11, "Si": 0.0, "Hf": 0.01, "U": 0.88, "La": 0.0}, "threshold_shift_V": 0.074, "largest_force_left_eV_per_angstrom": 0.118, "dopants": {"La": {"effective_coordination_number": 5.68, "oxygen_bond_angstrom": 2.446, "share_of_its_oxygens_on_Si": 0.45, "share_of_its_oxygens_on_Hf": 0.41}, "U": {"effective_coordination_number": 4.47, "oxygen_bond_angstrom": 2.02, "share_of_its_oxygens_on_Si": 0.1, "share_of_its_oxygens_on_Hf": 0.65}}, "Si_O_Si_bridges": 43, "oxygens_on_one_Si": 10, "O_O_bonds": 0}, "structure_from_the_learned_potentials": {"cell_angstrom": [10.5, 10.5, 30.0], "elements": "O O O O O O Si Si Si O O O Si O Si Si Si Si O O O O O Si O O O Si O O Si O O O Si O O O Si O O Si O O O O O Si Si O Si O O O O O Si O O Si O Si O Si Si Si O O Si O O O O Hf Hf O Hf Hf O O Hf O O O Hf O O O O O O O Hf O Hf O O O O O Hf Hf O O O Hf Hf Hf O Hf O Hf O O O Hf O Hf O O O O O Hf O O O O O Hf O O Hf O Hf O O O Hf O O Hf Hf O U O O La O La U O O La O O La O O O O O O O O U O O O U", "tags": "11001100000011010001100001110101101101101100000100001011100001010101011112222112122221212122212121222122211211112112121221211112221211111111221211111111111111111111111111", "positions_angstrom": [[2.801, 4.37, 10.158], [8.248, 0.533, 13.775], [2.245, 6.961, 5.966], [9.739, 0.756, 5.179], [1.655, 1.601, 11.135], [7.764, 9.94, 9.379], [4.377, 3.445, 6.747], [8.325, 4.834, 6.528], [2.793, 5.748, 6.894], [3.972, 4.904, 6.115], [1.731, 2.239, 8.818], [9.006, 8.667, 5.507], [4.12, 10.117, 13.679], [2.648, 10.204, 14.374], [6.05, 4.673, 8.756], [8.336, 2.143, 13.44], [5.438, 9.182, 6.584], [8.047, 7.608, 6.304], [8.058, 1.578, 6.95], [3.955, 1.986, 10.265], [3.294, 6.981, 10.842], [2.16, 9.079, 7.717], [0.265, 2.458, 6.756], [9.608, 6.411, 8.539], [4.755, 3.789, 8.308], [7.117, 3.858, 9.692], [2.034, 7.218, 13.086], [1.181, 0.001, 11.101], [3.973, 8.956, 5.908], [7.804, 4.933, 11.935], [6.451, 1.424, 6.828], [8.274, 2.362, 11.787], [10.431, 8.346, 14.238], [10.213, 9.863, 7.387], [8.788, 6.215, 11.611], [9.38, 6.048, 10.083], [1.187, 9.284, 5.309], [5.273, 5.738, 9.71], [5.007, 1.517, 11.371], [9.506, 5.06, 7.64], [8.071, 7.62, 11.783], [0.501, 6.96, 13.674], [5.422, 9.258, 8.227], [1.712, 4.614, 7.366], [3.032, 2.526, 6.634], [6.487, 8.022, 6.177], [5.645, 2.652, 6.116], [3.617, 5.832, 9.733], [9.346, 2.083, 6.09], [3.34, 6.514, 8.207], [2.411, 8.58, 6.181], [6.914, 4.845, 7.375], [9.749, 2.62, 14.063], [8.411, 7.38, 7.913], [0.541, 9.77, 9.757], [4.249, 8.655, 12.887], [2.519, 2.672, 10.157], [0.404, 7.352, 8.31], [8.251, 6.157, 5.591], [1.647, 2.975, 7.388], [6.047, 0.08, 6.024], [2.985, 8.048, 12.034], [5.942, 1.275, 8.361], [7.245, 3.555, 11.279], [10.173, 9.781, 5.766], [6.257, 10.365, 9.136], [8.738, 3.546, 5.606], [5.809, 0.238, 10.713], [0.667, 8.96, 8.33], [5.824, 2.88, 11.71], [2.365, 9.434, 11.453], [4.373, 0.904, 12.713], [8.961, 8.447, 16.464], [2.079, 4.387, 23.288], [9.076, 4.381, 23.294], [0.327, 0.246, 22.997], [0.333, 6.971, 24.39], [7.334, 8.055, 20.604], [5.539, 9.429, 21.136], [7.33, 5.496, 23.009], [5.514, 0.243, 19.471], [7.33, 0.247, 23.003], [5.582, 5.827, 24.821], [0.312, 2.968, 22.805], [3.829, 1.718, 24.389], [3.963, 8.122, 16.343], [2.077, 0.578, 24.806], [2.622, 4.211, 17.217], [5.576, 3.015, 24.774], [5.278, 2.887, 16.281], [2.088, 8.271, 24.753], [3.846, 8.22, 22.801], [0.324, 1.719, 24.388], [7.468, 6.749, 19.017], [3.837, 6.973, 24.389], [0.184, 4.004, 19.086], [9.083, 8.268, 24.766], [9.009, 6.915, 20.969], [2.083, 5.831, 24.812], [2.071, 3.018, 24.755], [5.583, 9.633, 23.285], [0.222, 8.117, 20.696], [9.079, 0.573, 24.814], [3.832, 0.247, 22.995], [5.587, 8.269, 24.764], [7.295, 2.819, 20.647], [6.391, 4.463, 15.582], [5.582, 4.382, 23.297], [5.103, 0.556, 17.437], [4.057, 2.905, 20.756], [9.592, 5.806, 17.46], [5.75, 5.548, 19.163], [5.574, 0.572, 24.812], [5.635, 1.622, 21.018], [2.122, 3.818, 20.906], [7.326, 1.719, 24.396], [10.289, 8.859, 18.865], [9.078, 9.632, 23.287], [4.261, 3.975, 19.054], [9.086, 5.825, 24.818], [3.837, 2.968, 22.808], [0.408, 1.164, 19.442], [3.834, 5.495, 23.004], [3.829, 2.597, 17.548], [4.974, 5.156, 14.453], [3.708, 1.519, 19.35], [7.372, 4.273, 19.247], [9.07, 3.016, 24.772], [7.325, 2.966, 22.811], [2.081, 9.637, 23.281], [7.265, 9.522, 19.157], [0.329, 5.494, 23.003], [3.898, 8.123, 20.574], [5.569, 5.533, 17.139], [0.179, 2.789, 20.633], [8.947, 1.655, 20.84], [9.104, 4.15, 21.154], [4.07, 9.258, 18.951], [2.054, 5.131, 18.992], [5.635, 6.947, 20.706], [0.327, 8.218, 22.804], [7.335, 6.973, 24.396], [9.095, 5.488, 19.48], [7.336, 8.217, 22.806], [3.41, 9.857, 16.662], [0.433, 3.06, 16.333], [3.498, 6.405, 19.553], [3.34, 5.908, 15.618], [0.662, 6.366, 19.851], [0.268, 0.137, 14.609], [9.665, 4.192, 15.75], [2.624, 1.118, 16.751], [8.033, 3.282, 16.582], [6.912, 1.091, 16.025], [9.106, 9.481, 21.104], [5.62, 4.206, 21.166], [8.295, 9.804, 11.564], [1.644, 6.743, 17.453], [5.11, 10.234, 14.948], [8.29, 5.32, 15.041], [1.301, 9.308, 16.482], [9.087, 0.534, 17.207], [10.111, 6.156, 12.582], [0.709, 5.981, 14.989], [0.026, 10.435, 12.218], [0.023, 7.652, 16.886], [2.064, 8.943, 21.111], [7.163, 1.525, 18.991], [7.088, 2.833, 14.209], [9.103, 0.232, 19.119]]}, "structure_after_r2SCAN": {"cell_angstrom": [10.5, 10.5, 30.0], "elements": "O O O O O O Si Si Si O O O Si O Si Si Si Si O O O O O Si O O O Si O O Si O O O Si O O O Si O O Si O O O O O Si Si O Si O O O O O Si O O Si O Si O Si Si Si O O Si O O O O Hf Hf O Hf Hf O O Hf O O O Hf O O O O O O O Hf O Hf O O O O O Hf Hf O O O Hf Hf Hf O Hf O Hf O O O Hf O Hf O O O O O Hf O O O O O Hf O O Hf O Hf O O O Hf O O Hf Hf O U O O La O La U O O La O O La O O O O O O O O U O O O U", "tags": "11001100000011010001100001110101101101101100000100001011100001010101011112222112122221212122212121222122211211112112121221211112221211111111221211111111111111111111111111", "positions_angstrom": [[2.814, 4.347, 10.159], [8.319, 0.471, 13.694], [2.245, 6.961, 5.966], [9.739, 0.756, 5.179], [1.675, 1.582, 11.129], [7.778, 9.944, 9.33], [4.377, 3.445, 6.747], [8.325, 4.834, 6.528], [2.793, 5.748, 6.894], [3.972, 4.904, 6.115], [1.731, 2.239, 8.818], [9.006, 8.667, 5.507], [4.178, 10.068, 13.587], [2.707, 10.109, 14.282], [6.05, 4.673, 8.756], [8.443, 2.064, 13.316], [5.438, 9.182, 6.584], [8.047, 7.608, 6.304], [8.058, 1.578, 6.95], [3.977, 1.975, 10.247], [3.305, 6.951, 10.805], [2.16, 9.079, 7.717], [0.265, 2.458, 6.756], [9.608, 6.411, 8.539], [4.755, 3.789, 8.308], [7.128, 3.851, 9.669], [2.116, 7.212, 13.041], [1.222, -0.022, 11.101], [3.973, 8.956, 5.908], [7.88, 4.878, 11.919], [6.451, 1.424, 6.828], [8.337, 2.304, 11.676], [10.571, 8.204, 14.377], [10.213, 9.863, 7.387], [8.832, 6.184, 11.606], [9.405, 6.032, 10.075], [1.187, 9.284, 5.309], [5.284, 5.738, 9.704], [5.04, 1.502, 11.341], [9.506, 5.06, 7.64], [8.108, 7.581, 11.785], [0.611, 6.879, 13.641], [5.422, 9.258, 8.227], [1.712, 4.614, 7.366], [3.032, 2.526, 6.634], [6.487, 8.022, 6.177], [5.645, 2.652, 6.116], [3.628, 5.804, 9.712], [9.346, 2.083, 6.09], [3.34, 6.514, 8.207], [2.411, 8.58, 6.181], [6.914, 4.845, 7.375], [9.886, 2.518, 13.886], [8.411, 7.38, 7.913], [0.525, 9.759, 9.768], [4.334, 8.63, 12.775], [2.536, 2.652, 10.151], [0.404, 7.352, 8.31], [8.251, 6.157, 5.591], [1.647, 2.975, 7.388], [6.047, 0.08, 6.024], [3.041, 8.041, 11.964], [5.942, 1.275, 8.361], [7.296, 3.52, 11.242], [10.173, 9.781, 5.766], [6.264, 10.36, 9.122], [8.738, 3.546, 5.606], [5.827, 0.214, 10.694], [0.667, 8.96, 8.33], [5.878, 2.846, 11.686], [2.429, 9.42, 11.369], [4.393, 0.899, 12.682], [9.016, 8.151, 16.489], [2.215, 4.202, 23.11], [9.212, 4.196, 23.116], [0.464, 0.06, 22.819], [0.469, 6.785, 24.212], [7.472, 7.898, 20.433], [5.671, 9.281, 20.956], [7.466, 5.311, 22.832], [5.645, 0.105, 19.304], [7.466, 0.062, 22.826], [5.718, 5.641, 24.643], [0.448, 2.782, 22.628], [3.965, 1.532, 24.212], [4.042, 8.007, 16.137], [2.214, 0.392, 24.629], [2.734, 4.084, 16.974], [5.712, 2.83, 24.596], [5.432, 2.811, 16.146], [2.224, 8.085, 24.575], [3.982, 8.034, 22.623], [0.46, 1.533, 24.211], [7.608, 6.591, 18.87], [3.973, 6.787, 24.211], [0.361, 3.855, 18.923], [9.219, 8.082, 24.589], [9.148, 6.753, 20.814], [2.219, 5.645, 24.635], [2.207, 2.832, 24.578], [5.719, 9.447, 23.107], [0.355, 7.964, 20.531], [9.215, 0.387, 24.636], [3.968, 0.062, 22.817], [5.723, 8.083, 24.586], [7.434, 2.659, 20.469], [6.558, 4.395, 15.453], [5.718, 4.196, 23.119], [5.21, 0.462, 17.294], [4.165, 2.778, 20.572], [9.789, 5.623, 17.327], [5.873, 5.4, 19.019], [5.71, 0.387, 24.634], [5.771, 1.484, 20.82], [2.24, 3.649, 20.79], [7.463, 1.533, 24.218], [10.434, 8.75, 18.707], [9.214, 9.446, 23.109], [4.318, 3.875, 18.88], [9.222, 5.64, 24.64], [3.973, 2.783, 22.63], [0.505, 1.032, 19.194], [3.97, 5.309, 22.827], [3.954, 2.492, 17.363], [5.189, 5.079, 14.29], [3.828, 1.396, 19.182], [7.498, 4.113, 19.08], [9.206, 2.83, 24.594], [7.461, 2.78, 22.633], [2.217, 9.451, 23.103], [7.401, 9.378, 18.982], [0.465, 5.308, 22.826], [4.025, 7.978, 20.405], [5.7, 5.431, 17.004], [0.339, 2.636, 20.448], [9.092, 1.478, 20.643], [9.25, 3.964, 20.97], [4.205, 9.118, 18.771], [2.177, 5.035, 18.739], [5.764, 6.807, 20.539], [0.463, 8.033, 22.626], [7.471, 6.787, 24.218], [9.23, 5.334, 19.324], [7.472, 8.031, 22.628], [3.531, 9.742, 16.551], [0.503, 2.74, 16.167], [3.603, 6.278, 19.416], [3.491, 5.799, 15.407], [0.776, 6.246, 19.638], [0.39, 0.178, 14.66], [9.835, 4.017, 15.616], [2.753, 1.031, 16.575], [8.204, 3.15, 16.464], [7.037, 1.007, 15.901], [9.235, 9.314, 20.924], [5.75, 4.051, 20.98], [8.391, 9.751, 11.484], [1.85, 6.608, 17.273], [5.177, 10.143, 14.854], [8.478, 5.192, 14.927], [1.453, 9.221, 16.457], [9.235, 0.354, 16.974], [10.186, 6.162, 12.531], [0.88, 5.797, 14.858], [0.118, 10.354, 12.259], [0.165, 7.507, 16.754], [2.195, 8.799, 20.943], [7.327, 1.362, 18.79], [7.224, 2.776, 14.097], [9.223, 0.082, 18.93]]}, "run_times": ["melt and quench of 2 cells with the learned potential PET-MAD, 64 runs (170 atoms): 2,102 to 7,234 s each on 4 vCPUs (AMD EPYC, Intel Xeon).", "r²SCAN relaxation, 128 runs (170 atoms): 391 to 4,549 s each on 16 vCPUs (AMD EPYC, Intel Xeon).", "HSE06 single point, 4 runs (170 atoms): 601 to 2,364 s each on 16 vCPUs (AMD EPYC, Intel Xeon)."]}